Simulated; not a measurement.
{"formula": "MgPt5Ag2", "space_group": "I4/mmm", "property": "optical response and colour of a metal", "method": {"name": "r²SCAN", "program": "dft", "known_error": "In our tests on 21 metals, its reflectance near 633 nm missed the measured one by 4 percentage points in the median, but by 19 to 28 in copper, TiN and AuAl₂, and in an earlier test by 38 in VN."}, "notes": ["The spectrum is that of independent particles, without local fields or spin–orbit coupling. The free electrons' damping isn't calculated, but taken as 0.1 eV. The transitions between bands are smeared by 0.1 eV, and their lifetimes, which would smooth peaks and dips, are left out.", "A reflectance is a flat surface's at normal incidence, and the colour is that of its mirror reflection in daylight. They and ε are means over polarisations. The film is free-standing and has that mean ε, and the sunlight is AM1.5G. The sphere is far smaller than the wavelength, and a value for a range is a mean over photon energy.", "r²SCAN puts the filled d bands of Ag too high, so any transitions from them begin too low, in a true metal by some tenths of an eV.", "The lowest plasmon is taken as the first energy at which ε₁ rises through zero with an ε₂ under 2, or under 5 if that zero is sharp. The strongest peak of energy loss can lie far higher. Over 8 eV ε₁ often grazes zero, so the plasmon can be many eV wide, and another zero could have counted. Its energy hasn't been tested against measurement."], "structure": {"cell": {"a": 3.961, "c": 15.988}, "sites": [["Mg", "2a", 0, 0, 0], ["Pt", "2b", 0, 0, 0.5], ["Pt", "8g", 0, 0.5, 0.1192], ["Ag", "4e", 0, 0, 0.2507]], "relaxed_in": "r²SCAN", "starting_structure": "a calculated one from the Alexandria database"}, "values": {"unscreened_plasma_energy_of_free_electrons_eV": 4.52, "least_unscreened_plasma_energy_over_polarisations_eV": 3.36, "polarisation_of_plasmon_and_onset": "across c", "lowest_plasmon_eV": 23.89, "interband_onset_eV": null, "reflectance_percent": {"450 nm": 62, "550 nm": 65, "633 nm": 68, "650 nm": 68}, "permittivity_at_633_nm": {"ε1": -12, "ε2": 26}, "interband_ε2": {"0.5 eV": 84, "0.75 eV": 71, "1 eV": 55, "1.25 eV": 47, "1.5 eV": 35, "2 eV": 25, "3 eV": 12, "5 eV": 4.7}, "plasmonic_quality_−ε1/ε2_at_633_nm": 0.48, "colour_CIELAB": {"L*": 85, "a*": 0, "b*": 3, "C*": 3}, "sunlight_absorbed_by_an_opaque_piece_percent": 31, "daylight_through_a_10_nm_film_percent": 19, "width_of_hyperbolic_range_eV": 0.0, "absorption_of_a_small_sphere_in_water_um2_per_um3": {"400 to 700 nm": 14, "700 to 1350 nm": 3.2}, "mean_interband_ε2_from_800_to_2500_nm": 57}, "ground_state": {"method": "r²SCAN", "program": "dft", "energy_above_hull_meV_per_atom": 50, "magnetic_order": "none"}, "notes_on_the_results": {"notes": ["The free electrons' plasma energy is 4.52 eV (5.0 across c and 3.4 along c). The plasmon is given for light polarised across c, where the crystal conducts best. That polarisation's ε₁ first rises through zero at 7.26 eV, but with an ε₂ of 3.5 that is too damped to count as a plasmon. With such a loss a zero counts only if its width is under a fifth of its energy, and this one's width is 6.91 eV. The lowest zero that is sharp, or has little loss, is the plasmon at 23.89 eV.", "For light polarised across c, the ε₂ of the transitions between bands is already over 1 at 0.3 eV, the lowest energy that is looked at, so no onset is given. A clear window, in which it stays under 1 just above the plasmon, is looked for only where the plasmon lies under 5 eV.", "The absorption of a small sphere of it in water has no strong, clear peak between 0.5 and 5 eV, but rises to 97 μm² per μm³ by 5 eV. The sphere's plasmon needs ε₁ near −3.5 and a small ε₂.", "From 6.09 eV to 6.67 eV, ε₁ is negative for one polarisation and positive for another, and that is the widest of several such stretches. But to count as hyperbolic it has to be larger in size than ε₂ in both, and no such range is 0.05 eV wide. Within that stretch it comes nearest at 6.54 eV, where ε is −0.26 + 4.2i across c and 0.27 + 4.2i along c."]}, "run_times": {"this_property": ["r²SCAN single point with independent-particle optics (8 atoms, 512 k-points, 134 bands, k·p interpolation between the k-points): 74 s on 4 vCPUs (AMD EPYC)."]}}